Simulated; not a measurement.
{"formula": "CsLuNb6Cl18", "space_group": "P-31c", "property": "relaxed structure and formation energy", "method": {"name": "r²SCAN", "program": "dft", "known_error": "On oxides and halides in our tests, it missed measured formation enthalpies by 0.07 eV per atom and volumes by 1% on average. Its competing phases and elements may have used any of our builds. Put on one zero, their energies agreed within 0.13 meV per atom in nine of ten, but about one magnetic run in fifty ended in another state."}, "notes": ["A learned potential took the relaxation's first steps, and DFT finished it. No distortion of lower symmetry was looked for, except any that an order of spins or orbitals brings, so the crystal may be unstable against one.", "The hull is built from a list of measured and predicted phases of these elements, in the same method. Most of those were relaxed by a learned potential and then loosely by DFT, which in a few left the potential's cell as it was.", "In our tests the cohesive energies of 22 transition metals missed by 0.4 eV per atom on average, and a compound carries its elements' errors in proportion.", "A label such as Cl1 counts that element's sites, in the structure's order.", "The formation energy is relative to bcc Cs, hcp Lu (ferromagnetic in r²SCAN, unlike the real metal; the moments lower that metal by about 25 meV per Lu atom), bcc Nb and Cl₂ molecules.", "Our list of phases has no other structure of this formula, so none was compared."], "structure": {"cell": {"a": 9.301, "c": 17.317}, "sites": [["Cs", "2c", "1/3", "2/3", 0.25], ["Lu", "2d", "2/3", "1/3", 0.25], ["Nb", "12i", 0.0424, 0.198, 0.9316], ["Cl", "12i", 0.0492, 0.2354, 0.1609], ["Cl", "12i", 0.0922, 0.4515, 0.8372], ["Cl", "12i", 0.1373, 0.4181, 0.4988]], "relaxed_in": "r²SCAN", "before_relaxation": {"source": "a measured one from the Crystallography Open Database", "space_group": "P-31c", "cell": {"a": 9.188, "c": 17.168}, "sites": [["Cs", "2c", "1/3", "2/3", 0.25], ["Lu", "2d", "2/3", "1/3", 0.25], ["Nb", "12i", 0.0414, 0.2005, 0.9309], ["Cl", "12i", 0.0473, 0.2362, 0.1619], ["Cl", "12i", 0.0883, 0.4525, 0.8376], ["Cl", "12i", 0.142, 0.4226, 0.4986]]}}, "values": {"formation_energy_eV_per_atom": -1.796, "energy_above_hull_meV_per_atom": 0, "cohesive_energy_eV_per_atom": 4.37, "band_gap_eV": 1.08, "gap_is_direct": true, "least_direct_gap_eV": 1.08, "density_g_per_cm3": 3.85, "volume_Å3_per_atom": 24.95, "magnetic_order": "none", "dimensions_of_bonding": 3, "is_polar": false, "nearest_neighbours_Å": {"Nb–Cl": 2.45, "Lu–Cl": 2.61, "Cs–Cl": 3.85}, "neighbours": {"Cs": "12 Cl at 3.85 Å", "Lu": "6 Cl at 2.61 Å [LuCl₆ octahedron, angles 84 to 97°]", "Nb": "5 Cl (2 at 2.45, 2 at 2.46 and 1 at 2.71 Å) and 4 Nb (2 at 2.90 and 2 at 2.91 Å)", "Cl1": "2 Nb at 2.45 and 2.46 Å (73° apart) and 1 Cs at 3.85 Å", "Cl2": "1 Lu at 2.61 Å, 1 Nb at 2.71 Å and 1 Cs at 3.85 Å", "Cl3": "2 Nb at 2.45 and 2.46 Å (73° apart)"}, "lowest_mixture_of_other_formulas": [{"formula": "Nb3Cl7", "space_group": "Cmce", "share_of_atoms": 0.494, "formation_energy_eV_per_atom": -1.545, "structure_is_from": "the Materials Project"}, {"formula": "LuNb6Cl18", "space_group": "R-3", "share_of_atoms": 0.321, "formation_energy_eV_per_atom": -1.735, "structure_is_from": "the Materials Project"}, {"formula": "Cs3Lu2Cl9", "space_group": "R-3c", "share_of_atoms": 0.179, "formation_energy_eV_per_atom": -2.531, "structure_is_by_analogy": true}, {"formula": "Nb", "share_of_atoms": 0.005}], "energy_above_that_mixture_meV_per_atom": -22}, "measured": ["Measured at an unlisted temperature: a = 9.188 Å and c = 17.168 Å (Acta Crystallographica C 45, 705, 1989; COD 2020261). The relaxed volume is 3.4% larger. In the measured cell, the relaxed fractional coordinates put every atom within 0.05 Å of its measured place.", "Measured: volume 24.14 Å³/atom (diffraction)."], "notes_on_the_results": {"notes": ["Through its 6 Cl, Lu shares corners with 6 Nb. Through its 5 Cl, Nb shares corners with 1 Lu and 4 Nb (Nb–Cl–Nb 73°). That count leaves out Cs.", "The relaxed crystal is itself among the listed phases, one from the Materials Project, and the Materials Project or the COD lists a sample in its space group.", "No lower state came from starting with parallel or opposed spins.", "The band gap is direct, at Γ.", "At its size, the gap in r²SCAN is typically 20 to 40% too narrow, by our tests, and can be under half the real one."]}, "run_times": {"relaxation_and_ground_state": ["The learned potential PET-MAD, first guess at the structure, which DFT may not use (52 atoms): 14 s on 4 vCPUs (AMD EPYC).", "r²SCAN single point, 3 runs (52 atoms): from 17 s (12 k-points, spin-polarised) to 18 s (12 k-points, spin-polarised, light settings) on 16 vCPUs, summing to 52 s.", "r²SCAN single point (52 atoms, 12 k-points, light settings): 21 s on 4 vCPUs (Intel Xeon).", "r²SCAN relaxation (52 atoms, 12 k-points, 5 steps): 18 s on 16 vCPUs (AMD EPYC).", "r²SCAN single point with band energies, 2 runs (52 atoms, 12 k-points): 16 s (bands at 3 k-points) and 21 s (bands at 18 k-points) on 16 vCPUs (AMD EPYC).", "Together these used 31 vCPU-minutes."]}}